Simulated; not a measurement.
{"formula": "La3Pd2Pt", "space_group": "Cmmm", "property": "orbital make-up of the electronic states", "method": {"name": "r²SCAN, with Löwdin's projections of the states", "program": "our DFT code", "known_error": "In our tests on 61 crystals, our DFT code and VASP agreed within 0.05 eV on a centre and 1 point on a share nine times in ten, but another choice of orbitals often changes a share by 10 to 60% of itself, and typically moves a centre by 0.1 eV, or by 0.3 for an early metal's d and 0.7 for a metal's p."}, "notes": ["Our DFT code projects the states on free atoms' orbitals, made orthogonal by Löwdin's method, and our own script averages over energy, so counts and shares are approximate.", "A shell's centre is the mean energy of the middle 80% of its filled states, over all its element's atoms, and its marks are the means around their 10% and 90% points. Its count includes its share of the bonds, so a formally empty shell has one too.", "Energies are from the Fermi level, and states are counted down to −12 eV, or −17 for La 5d. A shell may have gaps between its marks, so its centre is a mean and needn't be a level. Weight in a distant band can pull a mark far out, and the centre too.", "Densities of states are of both spins, and are converged to about 5%, except beside narrow peaks and in dips. Those at the Fermi level are averaged over about 0.1 eV, so beside a steep edge they take in its tail.", "The rest of the states lies in shells that aren't named, such as most elements' outer s, or in no orbital, as between the atoms. Most metals' empty p shells aren't projected on, so their neighbours' counts and shares take in part of that weight.", "The d shell of La is wide enough to take in part of the neighbours' states, so its weight in the filled states and at the Fermi level can be too high.", "The f shell of La is empty in the free atom, so its count is mixed in from other states, and its weight in the filled states and at the Fermi level depends much on the projection.", "These states are calculated without spin–orbit coupling, which would split Pt 5d."], "values": {"filled_shells": {"La 5d": {"electrons_per_atom": 2.1, "centre_eV": -2.58, "lower_mark_eV": -4.4, "upper_mark_eV": -0.3}, "La 4f": {"electrons_per_atom": 0.2, "centre_eV": -2.38, "lower_mark_eV": -3.9, "upper_mark_eV": -0.2}, "Pd 4d": {"electrons_per_atom": 9.3, "centre_eV": -3.24, "lower_mark_eV": -3.9, "upper_mark_eV": -2.4}, "Pt 5d": {"electrons_per_atom": 8.9, "centre_eV": -3.5, "lower_mark_eV": -4.1, "upper_mark_eV": -2.4}}, "states_at_the_fermi_level_per_eV_per_atom": 0.76, "mean_states_per_eV_per_atom_in_ranges_from_the_fermi_level": {"−1.5 to 0 eV": 0.39, "−0.3 to 0 eV": 0.63, "0 to 0.3 eV": 0.91, "0 to 1.5 eV": 1.17}, "shares_at_the_fermi_level_percent": {"La 5d": 59, "Pd 4d": 8, "La 4f": 7, "Pt 5d": 4, "the rest": 21}, "states_at_the_fermi_level_per_eV_per_atom_of_its_element": {"La 5d": 0.9, "La 4f": 0.11, "Pd 4d": 0.18, "Pt 5d": 0.19}}, "structure": {"cell": {"a": 5.138, "b": 15.683, "c": 7.334}, "sites": [["La", "4k", 0, 0, 0.2479], ["La", "8n", 0, 0.3314, 0.2564], ["Pd", "2b", 0.5, 0, 0], ["Pd", "2c", 0.5, 0, 0.5], ["Pd", "4i", 0, 0.1736, 0], ["Pt", "4j", 0, 0.1555, 0.5]], "relaxed_in": "r²SCAN", "starting_structure": "a calculated one from the Alexandria database"}, "ground_state": {"method": "r²SCAN", "program": "our DFT code", "energy_above_hull_meV_per_atom": 92, "magnetic_order": "none"}, "notes_on_the_results": {"notes": ["Within 1.5 eV of the Fermi level the density of states, per eV and atom and averaged over about 0.1 eV, is highest (1.62) at the upper end of that range. Within 1.5 eV of the Fermi level it is lowest (0.13) at −1.20 eV."]}, "run_times": {"this_property": ["Our DFT code, r²SCAN single point with density of states (12 atoms, 245 k-points, 1,764-point k-mesh for the density of states): 1.9 min on 16 vCPUs (Intel Xeon)."]}}